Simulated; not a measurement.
{"formula": "AgAlS2", "space_group": "I-42d", "property": "relaxed structure and ground state", "method": {"name": "revPBE+D3", "program": "dft", "in_general": "The crystal is relaxed with density functional theory in a plane-wave PAW code, using revPBE+D3, with spin. That is revPBE, a GGA functional, with the D3(BJ) correction for dispersion forces. DFT starts from a learned potential's guess (PET-MAD or PET-OMat) where that lies near the starting structure, and from the starting structure too where the guess goes far. A few collinear magnetic orders are tried wherever a moment survives, and the relaxation keeps the starting symmetry unless such an order lowers it. All this is at 0 K, for perfectly ordered crystals, without zero-point energy, spin–orbit coupling or a Hubbard U."}, "values": {"volume_Å3_per_atom": 20.53, "density_g_per_cm3": 4.02, "formation_energy_eV_per_atom": -0.735, "band_gap_eV": 2.18, "least_direct_gap_eV": 2.18, "magnetic_order": "none"}, "structure": {"cell": {"a": 5.688, "c": 10.154}, "sites": [["Ag", "4a", 0, 0, 0], ["Al", "4b", 0, 0, 0.5], ["S", "8d", 0.2921, 0.25, 0.125]], "relaxed_in": "revPBE+D3", "starting_structure": "a measured one from the Crystallography Open Database", "before_relaxation": {"space_group": "I-42d", "cell": {"a": 5.695, "c": 10.26}, "sites": [["Ag", "4a", 0, 0, 0], ["Al", "4b", 0, 0, 0.5], ["S", "8d", 0.3, 0.25, 0.125]]}}, "measured": ["Measured at an unlisted temperature: a = 5.695 Å and c = 10.260 Å (Hahn et al., Zeitschrift für anorganische und allgemeine Chemie, 1953; COD 1509153). The relaxed volume is 1.3% smaller. In the measured cell, the relaxed fractional coordinates put every atom within 0.05 Å of its measured place."], "notes_on_the_results": {"notes": ["Relaxed AgAlS₂: space group I-42d, 8 atoms in the primitive cell, 20.53 Å³ per atom, 4.02 g/cm³", "Neighbours: Ag has 4 S at 2.53 Å [AgS₄ tetrahedron, angles 105 to 120°]. Al has 4 S at 2.24 Å [AlS₄ tetrahedron]. S has 2 Al at 2.24 Å (116° apart) and 2 Ag at 2.53 Å. The shortest Ag–Ag distance is 3.81 Å, Ag–Al 3.81 Å and Al–Al 3.81 Å.", "Formation energy: −0.735 eV per atom, from fcc Ag (space group Fm-3m), fcc Al (space group Fm-3m) and orthorhombic S₈ (space group Fddd).", "Magnetism: no moments survive from a start with parallel spins.", "Band gap (revPBE+D3): 2.18 eV, direct, at Γ."]}, "run_times": {"this_calculation": ["revPBE+D3 single point, 2 runs (8 atoms): 6 s (75 k-points, spin-polarised) and 7 s (245 k-points) on 4 vCPUs (Intel Xeon).", "revPBE+D3 relaxation (8 atoms, 75 k-points, 6 steps): 8 s on 4 vCPUs (Intel Xeon).", "revPBE+D3 single point with band energies, 2 runs (8 atoms, 75 k-points): 5 s (bands at 25 k-points) and 9 s (bands at 50 k-points) on 4 vCPUs (Intel Xeon).", "s-dftd3, D3 dispersion energies at several volumes (8 atoms): 1 s on 4 vCPUs (AMD EPYC).", "Together these used 2.4 vCPU-minutes."]}}